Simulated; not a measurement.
{"formula": "TaVF6", "space_group": "R-3m", "property": "Bader charges", "method": {"name": "r²SCAN+U (U = 1 eV on V), with Bader's analysis of the density", "program": "our DFT code", "known_error": "In our tests on over 100 crystals, our DFT code's and VASP's mean charges of an element differed by 0.01 e in the median, and by about 0.3 e at most, in perchlorates, where our DFT code's match a calculation with all the electrons."}, "notes": ["A Bader charge is not an oxidation state: in a salt it's usually smaller, and in an alloy it also counts how the atoms share the space.", "Our own script averages the atoms' charges, and gives any maximum of the density on a bond between two like atoms of a non-metal or metalloid to those atoms.", "The values leave out spin–orbit coupling.", "The remaining notes are on the crystal's structure and ground state.", "With spin–orbit coupling a gap in r²SCAN+U is usually too narrow, so it needn't be nearer the real one than the gap without.", "The magnetic orders were compared without spin–orbit coupling, which is strong on Ta, and can change which is lowest.", "r²SCAN+U can choose the wrong magnetic order, or give one to a crystal that really has none."], "caution": "The crystal's structure or ground state is in some doubt; see the notes after the results.", "values": {"mean_charges_e": {"Ta": 2.82, "V": 1.7, "F": -0.75}, "mean_basin_volumes_Å3": {"Ta": 11.4, "V": 10.4, "F": 15.9}}, "structure": {"cell": {"a": 5.892, "c": 13.105}, "sites": [["Ta", "3a", 0, 0, 0], ["V", "3b", 0, 0, 0.5], ["F", "18h", 0.1664, 0.8336, 0.5896]], "relaxed_in": "r²SCAN+U (U = 1 eV on V)", "starting_structure": "a calculated one from the Alexandria database"}, "ground_state": {"method": "r²SCAN+U", "program": "our DFT code", "energy_above_hull_meV_per_atom": 82, "magnetic_order": "ferrimagnetic"}, "notes_on_the_results": {"notes": ["The basins leave out 11% of the cell, where the density is under 0.001 electrons per bohr³.", "The remaining notes are on the crystal's structure and ground state.", "Another structure of this formula, one built by analogy with a form of NbVF₆, in space group P-1, lies 7 meV per atom below the crystal.", "The crystal has moments on Ta, which has no U, and in our tests on such compounds the gap in r²SCAN+U was typically a third of HSE06's."]}, "run_times": {"this_property": ["Our DFT code, r²SCAN+U single point with Bader charges (8 atoms, 7×7×7 k-mesh, spin-polarised): 25 s on 4 vCPUs (AMD EPYC)."]}}